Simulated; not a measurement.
{"formula": "C10H14CdN4O4", "space_group": "P-1", "property": "band gap under pressure", "method": {"name": "r²SCAN+rVV10, from cells of slightly less and more volume with the shape and atoms relaxed, at 0 K", "program": "dft", "known_error": "In our tests of r²SCAN on nine mostly stiff crystals without moments, the gap's dE/d ln V was on average 1.0 eV from the measured one and its dE/dP 7 meV per GPa, though a soft crystal's error per GPa can be many times that."}, "notes": ["Its molecules, chains or layers are only weakly bound to one another, so the modulus, and any slope per GPa, is rough.", "The remaining notes are on the crystal's structure and ground state.", "The gap in r²SCAN+rVV10 is typically 20 to 30% too narrow, by our tests."], "caution": "Some of these results are doubtful; see the notes after them.", "values": {"gap_slope_with_pressure_meV_per_GPa": null, "gap_slope_with_log_volume_eV": null, "least_direct_gap_slope_with_log_volume_eV": 0.26, "hydrostatic_bulk_modulus_GPa": 12.2}, "structure": {"cell": {"a": 5.13, "b": 7.584, "c": 8.948, "alpha": 67.68, "beta": 89.49, "gamma": 73.84}, "sites": [["Cd", "1a", 0, 0, 0], ["C", "2i", -0.0058, 0.6474, 0.6953], ["C", "2i", 0.0896, 0.7784, 0.7394], ["C", "2i", 0.2041, 0.3964, 0.2026], ["C", "2i", 0.4417, 0.7821, 0.3828], ["C", "2i", 0.4262, 0.1933, 0.7724], ["O", "2i", 0.1981, 0.1615, 0.7783], ["O", "2i", 0.4507, 0.7899, 0.1129], ["N", "2i", 0.041, 0.1883, 0.1397], ["N", "2i", 0.2195, 0.2948, 0.1069], ["H", "2i", 0.058, 0.5924, 0.6022], ["H", "2i", 0.2404, 0.8531, 0.6898], ["H", "2i", 0.2346, 0.7749, 0.3703], ["H", "2i", 0.328, 0.4944, 0.19], ["H", "2i", 0.3488, 0.2807, 0.0192], ["H", "2i", 0.4406, 0.9055, 0.4175], ["H", "2i", 0.4333, 0.354, 0.5199]], "relaxed_in": "r²SCAN+rVV10", "starting_structure": "a measured one from the Crystallography Open Database"}, "ground_state": {"method": "r²SCAN+rVV10", "program": "dft", "energy_above_hull_meV_per_atom": 172, "band_gap_eV": 4.86, "magnetic_order": "none"}, "notes_on_the_results": {"notes": ["With 2% less and more volume (steps of 0.02 in ln V), and the shape and atoms relaxed, the pressure changes by +0.26 and −0.23 GPa, which is a bulk modulus of 12.2 GPa. Each 1% of volume changes a by −0.02%, b by 0.25% and c by 0.12%, and the angles too.", "The r²SCAN+rVV10 gap changes by −3 meV when squeezed and by −21 meV when stretched. Those make no single slope. The squeezed side alone gives a dE/d ln V of 0.14 eV and the stretched side −1.04, and neither counts as a result.", "The least direct gap changes by −3 meV when squeezed and by +7 meV when stretched, so its dE/d ln V is 0.26 eV and its dE/dP is −21.2 meV per GPa. The two sides differ, so that slope is rough.", "A slope of under 1 eV in the volume is within the method's error, so even its sign is unsure.", "The remaining notes are on the crystal's structure and ground state.", "Its volume ends 8% smaller than in the measured structure from which it began. The calculation leaves out thermal and zero-point expansion."]}, "run_times": {"this_property": ["r²SCAN+rVV10 relaxation in a fixed cell, 11 runs (33 atoms, 140 k-points): from 15 s (1 step) to 71 s (8 steps) on 16 vCPUs (AMD EPYC), summing to 8.9 min.", "r²SCAN+rVV10 single point with band energies, 3 runs (33 atoms, 36 k-points, bands at 85 k-points): 13 to 15 s each on 16 vCPUs (AMD EPYC), summing to 43 s.", "Together these used 2.6 vCPU-hours."]}}